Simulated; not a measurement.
{"formula": "FeCl2F", "space_group": "Pnna", "property": "magnetocrystalline anisotropy and orbital moments", "method": {"name": "r²SCAN with spin–orbit coupling, in the projected form, by second variation, without the spins' canting", "program": "dft", "known_error": "On insulators with first-row d³ or high-spin d⁵ ions in our tests, it missed the measured anisotropy by up to 0.35 meV per magnetic atom. On eight of those in the DFT code, second variation missed by up to 0.13 meV, which was half of that crystal's measured value, and gave the wrong sign for one with a tiny anisotropy. r²SCAN has no unique form for spins that can tilt. On 60 random magnets with small cells, in the DFT code but with older PAW data and coarser k-meshes, the spin–orbit part in its multicollinear form, which we trust less, differed from the projected form's by a median of 21%, and had the other sign for 6."}, "notes": ["The anisotropy is for 0 K, and includes the dipolar energy. We haven't tested the orbital moments against measurements.", "The remaining notes are on the crystal's structure and ground state.", "In our tests on five chlorides and bromides, the gap in r²SCAN with a U was up to 1.5 eV too narrow. We have tested no fluoride, whose gap may be several eV too narrow.", "r²SCAN+U can choose the wrong magnetic order, or give one to a crystal that really has none."], "caution": "Some of these results are doubtful; see the notes after them.", "structure": {"cell": {"a": 6.148, "b": 5.386, "c": 9.432}, "sites": [["Fe", "4c", 0.25, 0, 0.1049], ["Cl", "8e", 0.0765, 0.2373, 0.922], ["F", "4d", 0.1721, 0.25, 0.25]], "relaxed_in": "r²SCAN+U (U = 2.5 eV on Fe)", "starting_structure": "a calculated one from the Open Quantum Materials Database"}, "values": {"anisotropy_constant_MJ_per_m3": 0.12, "anisotropy_energy_meV_per_magnetic_atom": 0.057, "easy_axis": "b", "hard_axis": "c", "direction_is_clear_of_the_known_error": false, "orbital_moments_μB": {"spins along b": {"Fe": 0.026, "Cl": 0.005}, "spins along a": {"Fe": 0.023, "Cl": 0.005}}}, "ground_state": {"method": "r²SCAN+U", "program": "dft", "energy_above_hull_meV_per_atom": 74, "magnetic_order": "antiferromagnetic"}, "notes_on_the_results": {"notes": ["In the calculated order, spins are parallel out to 3.66 Å, and opposed in all of the Fe–Fe pairs at 3.84 Å and in none at 5.39 Å. The real crystal's pattern can be another.", "Spin–orbit coupling is added to the collinear state by second variation. In r²SCAN the spin moments within atomic spheres are Fe ±3.84, Cl ±0.24 μB. This calculation leaves out the U, so its moments and gap differ from the ground state's. Without spin–orbit coupling, and on a rough k-mesh, the gap is about 1.4 eV.", "The easiest direction comes out as b. Spins along a cost 0.057 meV per magnetic atom more, and along c, the hardest, 0.076. The barrier between the first two is K = 0.118 MJ/m³. In our tests on insulators semilocal functionals have missed by as much as this K, so which direction is easiest is in some doubt.", "In meV per magnetic atom, the energy along a less that along b is made of +0.104 from spin–orbit coupling in second variation and −0.046 from the dipolar fields between the atoms (without a sample's shape). Half the change in each element's spin–orbit energy is Fe +0.074, Cl +0.051, F −0.023. That splits what two elements cause together equally between them, and would add up to the first part if second order were exact.", "Orbital moments are means over a site's atoms, projected on orthogonalised (Löwdin) atomic orbitals, in second variation, and positive where parallel to the atom's spin.", "The dipolar part is summed over the spin density of the run without spin–orbit coupling. It leaves out each atom's field on itself, taking an atom to be all the points that lie nearest to it. With touching spheres as the atoms, it would be −0.052 meV per magnetic atom, in place of −0.046.", "In its projected form, r²SCAN sees the spin density only along the direction that is being tested, so a tilt of the spins away from that direction has no exchange field. Symmetry lets the spins cant when they lie along some of these directions. The projected form leaves out the energy of that canting, which can exceed the whole anisotropy, and reverse its sign. Second variation in the multicollinear form, which includes canting but can also give an ion a false anisotropy, above all one of spin ½, would make the whole energy along a less that along b +0.062 meV per magnetic atom, in place of +0.057.", "The finest k-mesh has 256 points, with a smearing of 0.05 eV. The directions are compared by their free energies at that smearing. The PAW data and the cutoff, of 627 eV, are the defaults of the DFT code."]}, "run_times": {"this_property": ["r²SCAN single point (16 atoms, 32 k-points, spin-polarised): 24 s on 4 vCPUs (Intel Xeon).", "NumPy and SciPy, dipolar sum over the spin density: 16 s on 4 vCPUs (Intel Xeon).", "r²SCAN single point with force-theorem magnetic anisotropy, continued from the converged state, 3 runs (16 atoms, 32 k-points, spin-polarised): from 60 s to 3.5 min (256-point k-mesh for the non-self-consistent bands) on 4 vCPUs (Intel Xeon), summing to 7.2 min.", "Together these used 31 vCPU-minutes."]}}